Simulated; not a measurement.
{"formula": "GdNiO3", "space_group": "Pnma", "property": "lattice thermal conductivity", "of": {"temperature_K": 300}, "method": {"name": "harmonic phonons by finite displacements in r²SCAN+U", "program": "Our DFT code for the forces and phonopy 4.13 for the interpolation, with our own scripts for the force constants and sums", "known_error": "In our tests of r²SCAN, 11 of 136 crystals with a measured structure had an imaginary mode, and in 7 crystals whose lowest mode was at 20i to 73i cm⁻¹, VASP's lay within 9 cm⁻¹ of it."}, "notes": ["The electrons are smeared by 0.15 eV, which weakens any anomaly that comes from the Fermi surface.", "r²SCAN can invent an imaginary mode in a magnetic metal: in our test it gave a stable ferromagnet (hcp Co) a large one, in two programs.", "The k-points can move a metal's low modes far: in our tests a denser mesh raised one by half in one metal, and made a large imaginary one real in another.", "The remaining notes are on the crystal's structure and ground state.", "r²SCAN+U can choose the wrong magnetic order, or give one to a crystal that really has none."], "caution": "Some of these results are doubtful; see the notes after them.", "values": {"conductivity_W_per_m_K": null}, "structure": {"cell": {"a": 5.493, "b": 7.51, "c": 5.261}, "sites": [["Gd", "4c", 0.064, 0.25, 0.4844], ["Ni", "4a", 0, 0, 0], ["O", "4c", 0.4779, 0.25, 0.5901], ["O", "8d", 0.2017, 0.5467, 0.7018]], "relaxed_in": "r²SCAN+U (U = 2.4 eV on Ni)", "starting_structure": "a calculated one from the Materials Project"}, "ground_state": {"method": "r²SCAN+U", "program": "our DFT code", "energy_above_hull_meV_per_atom": 0, "magnetic_order": "ferromagnetic", "kind_of_order_is_decided_in_this_method": false}, "notes_on_the_results": {"notes": ["No conductivity was calculated, since the Boltzmann equation needs every phonon to be real.", "The imaginary modes weren't calculated again with more k-points, although too few can make one where the bands are steep.", "There are imaginary modes at 1 of the 8 wavevectors that were calculated. The lowest calculated mode is 270i cm⁻¹ at Γ. It has 100% of its kinetic energy on O. O moves furthest. So the crystal, as calculated, would distort at 0 K.", "The remaining notes are on the crystal's structure and ground state.", "Learned potentials relaxed some other structures of this formula and put them higher, and DFT didn't calculate them, so one may still be lower.", "The magnetic order is undecided, since the lowest states are too close to rank with confidence.", "The crystal comes out as a metal with its U, which suits insulators: a U favours moments, and an order of charges or orbitals that would open a gap can be missed."]}, "run_times": {"this_property": ["Our DFT code, r²SCAN+U single point, 81 runs (spin-polarised): from 24 s (20 atoms, 192 k-points) to 8.8 min (40 atoms, 96 k-points) on 16 vCPUs, summing to 3.4 h.", "phonopy, phonon spectrum and thermal properties from given force constants (20 atoms): 2 s on 4 vCPUs (AMD EPYC).", "phonopy, phonon density of states from given force constants (20 atoms): 2 s on 4 vCPUs (AMD EPYC).", "Together these used 54 vCPU-hours."]}}